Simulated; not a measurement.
{"formula": "MgZn7O8", "space_group": "P3m1", "property": "point defect", "of": {"defect": "O vacancy", "site": ["O", "1b", "1/3", "2/3", 0.8799]}, "method": {"name": "r²SCAN supercell at one k-point, searched from several starting structures in PBEsol, corrected for its size, and set against HSE06's band edges", "program": "VASP 6.6.1, with our DFT code for the band edges and the permittivity, and pydefect 0.10.1 for the correction", "known_error": "Seven anion vacancies' levels were 0.6 eV from measured ones on average; formation energies were 0.5 eV off for Schottky and Frenkel pairs, nearly all in halides, and a like calculation of neutral oxygen vacancies was 0.8 eV off."}, "notes": ["The remaining notes are on the crystal's structure and ground state.", "The gap of an oxide of Zn, Cd, In or tetravalent Sn in r²SCAN is often half the real one."], "caution": "Some of these results are doubtful; see the notes after them.", "values": {"host_band_gap_eV": 2.82, "stable_charges": [2, 0], "further_charges_may_be_stable": true, "transition_levels": [{"charges": "+2/0", "above_valence_band_eV": 1.61, "below_conduction_band_eV": 1.21}], "formation_energy_with_fermi_level_at_valence_band_top_eV": {"+2": -2.43, "+1": -0.59, "0": 0.79}, "formation_energy_with_fermi_level_in_mid_gap_eV": 0.38, "growth_for_these_energies": {"favours_the_defect": "most", "chemical_potentials_from_elements_at_0_K_eV": {"O": -3.27}, "in_equilibrium_with": ["the phases into which the crystal would decompose, in its place", "elemental Zn", "solid MgO from the Materials Project"]}, "opposite_growth": {"chemical_potentials_from_elements_at_0_K_eV": {"O": -1.1}, "in_equilibrium_with": ["the phases into which the crystal would decompose, in its place", "O₂ gas at 1000 K and 1 bar"], "adds_to_formation_energy_eV": 2.17}, "capture_of_a_carrier": {"charge_before": 1, "captures": "electron", "zero_phonon_line_eV": 1.44, "relaxation_energy_eV": 1.06, "mean_phonon_energy_meV": 24, "huang_rhys_factor": 43.7, "classical_barrier_to_nonradiative_capture_eV": 0.03, "emission_peak_if_radiative_eV": null, "emission_width_at_300_K_eV": null}}, "structure": {"cell": {"a": 6.478, "c": 5.199}, "sites": [["Mg", "1a", 0, 0, 0], ["Zn", "1b", "1/3", "2/3", 0.4987], ["Zn", "3d", 0.5007, 0.4993, 0.998], ["Zn", "3d", 0.8332, 0.1668, 0.5005], ["O", "1a", 0, 0, 0.3792], ["O", "1b", "1/3", "2/3", 0.8799], ["O", "3d", 0.5001, 0.4999, 0.3796], ["O", "3d", 0.8342, 0.1658, 0.8809]], "relaxed_in": "r²SCAN", "starting_structure": "a calculated one from the Materials Project"}, "ground_state": {"method": "r²SCAN", "program": "our DFT code", "energy_above_hull_meV_per_atom": 12, "magnetic_order": "none"}, "notes_on_the_results": {"notes": ["Charges from +2 to 0 were calculated, in a supercell of 96 atoms whose images lie 10.4 Å apart. There, at one mean-value k-point, away from Γ, VASP relaxed nine defect structures with PBEsol, and then, with r²SCAN, the best at each charge that the defect held. A relaxation stops, often at its first step in the second functional, once it is predicted to gain under 4 meV more in the first or 8 meV in the second, and that gain is counted. One that runs out of steps may have up to 50 meV left. The size correction (after Kumagai and Oba) uses a static permittivity of 8.2 to 9.1 by axis. Of three sites it is on the one that is lowest at a charge of +2, by 0.25 and 0.59 eV in PBEsol. Its other charges were started only there, and on another site its levels may differ. Of the four sites that O has, only three were calculated.", "Aligned by the mean electrostatic potential, HSE06's valence-band top lies 0.92 eV below r²SCAN's, and its conduction-band bottom 0.36 eV above r²SCAN's, whose gap is 1.54 eV with the supercell's settings. Unless it is said below, a deep level stays put while those edges move, so its depth changes by that edge's shift.", "The level (+2/0) takes more than one electron at once (negative U), and there the charge +1 lies 0.23 eV higher.", "At a charge of +2, its 4 nearest Zn (at first 1.98 Å away) move about 0.45 Å outwards. At a charge of 0, its 4 nearest Zn (at first 1.98 Å away) move about 0.25 Å inwards.", "These energies put the crystal 12 meV per atom above its competing phases of other formulas, which is within the functional's error, so it is taken as level with them, which narrows the chemical potentials' range or fixes them.", "At a charge of +1 the defect can capture an electron from the conduction-band bottom, which frees 1.44 eV. The atoms then move, by 5.7 amu^½ Å in mass-weighted distance, and give 1.06 eV to phonons, so the emission peaks at 0.38 eV. Of that relaxation, 0.21 eV is the correction for the cell's size, mostly for the ions' polarisation beyond it. The motion and its forces are only those within the cell. By the forces that set off that motion, the phonons' mean energy is 24 meV, and so the Huang–Rhys factor is 44. That makes the band 0.38 eV wide at half its height in the cold, and 0.57 eV at 300 K. The two states' parabolas cross 0.03 eV up, which is the classical barrier to capture without light. Any error in HSE06's gap passes into these energies. This capture is at the level (+1/0), 1.38 eV above the valence-band top and 1.44 eV below the conduction-band bottom. That isn't among the levels above, since the state at a charge of +1 misses being stable by 0.23 eV where it comes nearest. In that state, with one unpaired electron, its 4 nearest Zn (at first 1.98 Å away) move about 0.1 Å outwards. Stiff modes rule the phonons' mean energy, so the Huang–Rhys factor is a lower bound. By these energies so much of what the capture frees goes to phonons that it would hardly give light, so its peak and width are only for information. In our tests in GaN, this method's emission peaks were 0.15 to 0.9 eV too low.", "No run was made at a negative charge, since the search stops where PBEsol shows no level of the defect's own for more electrons, so such a state isn't ruled out.", "O₂ is taken as no richer than at 1000 K and 1 bar, and all else is at 0 K. With the Fermi level less than 1.22 eV above the valence-band top its energy is below zero, so it would form until it had pushed the Fermi level back.", "HSE06 often makes so wide a gap too narrow, by a few tenths of an eV or, in the widest, by over 2 eV, so levels may lie further from one edge or both than is given, and one just inside the true gap may be missed. The edges' error also passes into the formation energies of charged states, and of those with a shallow or localised carrier."]}, "run_times": {"this_property": ["Our DFT code, r²SCAN single point (16 atoms, 60 k-points): 10 s on 4 vCPUs (Intel Xeon 6975P-C).", "Our DFT code, HSE06 single point (16 atoms, 60 k-points): 25 s on 16 vCPUs (AMD EPYC).", "Our DFT code, r²SCAN single point with band energies (16 atoms, 150 k-points, bands at 4 k-points): 10 s on 4 vCPUs (AMD EPYC).", "Our DFT code, r²SCAN DFPT Γ-point phonons, permittivity and Born charges with their ground state (16 atoms, 150 k-points, further k-points of its own for the field's response): 1.8 min on 16 vCPUs (Intel Xeon).", "pydefect, finite-size charge corrections, 9 runs: 2 to 4 s each on 4 vCPUs, summing to 22 s.", "Its runs, timed or not, include those on the perfect crystal, and any on an element, but not those behind its hull of competing phases."]}}